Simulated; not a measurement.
{"formula": "Y5Cu3", "space_group": "P-1", "property": "orbital make-up of the electronic states", "method": {"name": "r²SCAN, with Löwdin's projections of the states", "program": "our DFT code", "known_error": "In our tests on 61 crystals, our DFT code and VASP agreed within 0.05 eV on a centre and 1 point on a share nine times in ten, but another choice of orbitals often changes a share by 10 to 60% of itself, and typically moves a centre by 0.1 eV, or by 0.3 for an early metal's d and 0.7 for a metal's p."}, "notes": ["Our DFT code projects the states on free atoms' orbitals, made orthogonal by Löwdin's method, and our own script averages over energy, so counts and shares are approximate.", "A shell's centre is the mean energy of the middle 80% of its filled states, over all its element's atoms, and its marks are the means around their 10% and 90% points. Its count includes its share of the bonds, so a formally empty shell has one too.", "Energies are from the Fermi level, and states are counted down to −12 eV, or −17 for Y 4d. A shell may have gaps between its marks, so its centre is a mean and needn't be a level. Weight in a distant band can pull a mark far out, and the centre too.", "Densities of states are of both spins, and are converged to about 5%, except beside narrow peaks and in dips. Those at the Fermi level are averaged over about 0.1 eV, so beside a steep edge they take in its tail.", "The rest of the states lies in shells that aren't named, such as most elements' outer s, or in no orbital, as between the atoms. Most metals' empty p shells aren't projected on, so their neighbours' counts and shares take in part of that weight.", "The d shell of Y is wide enough to take in part of the neighbours' states, so its weight in the filled states and at the Fermi level can be too high.", "The remaining notes are on the crystal's structure and ground state.", "r²SCAN can give a metal moments that are too large, or that the real one lacks, and can choose the wrong order."], "caution": "The crystal's structure or ground state is in some doubt; see the notes after the results.", "structure": {"cell": {"a": 6.517, "b": 7.148, "c": 9.027, "alpha": 88.69, "beta": 75.38, "gamma": 80.03}, "sites": [["Y", "2i", 0.009, 0.1771, 0.1595], ["Y", "2i", 0.1207, 0.3269, 0.7322], ["Y", "2i", 0.2784, 0.9429, 0.454], ["Y", "2i", 0.4159, 0.4026, 0.3374], ["Y", "2i", 0.443, 0.7662, 0.0488], ["Cu", "2i", 0.0425, 0.6529, 0.5426], ["Cu", "2i", 0.1895, 0.5054, 0.9998], ["Cu", "2i", 0.3835, 0.9808, 0.7875]], "relaxed_in": "r²SCAN", "starting_structure": "a calculated one from the Alexandria database"}, "values": {"filled_shells": {"Y 4d": {"electrons_per_atom": 2.1, "centre_eV": -1.4, "lower_mark_eV": -3.7, "upper_mark_eV": -0.2}, "Cu 3d": {"electrons_per_atom": 9.7, "centre_eV": -3.37, "lower_mark_eV": -3.8, "upper_mark_eV": -3.0}}, "states_at_the_fermi_level_per_eV_per_atom": 0.99, "mean_states_per_eV_per_atom_in_ranges_from_the_fermi_level": {"−1.5 to 0 eV": 0.73, "−0.3 to 0 eV": 1.12, "0 to 0.3 eV": 1.03, "0 to 1.5 eV": 1.01}, "shares_at_the_fermi_level_percent": {"Y 4d": 75, "Cu 3d": 3, "the rest": 22}, "states_at_the_fermi_level_per_eV_per_atom_of_its_element": {"Y 4d": 1.19, "Cu 3d": 0.082}}, "ground_state": {"method": "r²SCAN", "program": "our DFT code", "energy_above_hull_meV_per_atom": 50, "magnetic_order": "ferromagnetic"}, "notes_on_the_results": {"notes": ["Within 1.5 eV of the Fermi level the density of states, per eV and atom and averaged over about 0.1 eV, is highest (1.25) at −0.30 eV. Within 1.5 eV of the Fermi level it is lowest (0.36) at −1.25 eV.", "The remaining notes are on the crystal's structure and ground state.", "Another structure of this formula, one from Alexandria in space group P4/mmm, lies 9 meV per atom below the crystal."]}, "run_times": {"this_property": ["Our DFT code, r²SCAN single point with density of states (16 atoms, 120 k-points, 880-point k-mesh for the density of states, spin-polarised): 7.3 min on 16 vCPUs (Intel Xeon)."]}}